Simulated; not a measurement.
{"formula": "Ru2VSi", "space_group": "Fm-3m", "property": "relaxed structure and ground state", "method": {"name": "vdW-DF2", "program": "VASP 6.6.1", "in_general": "The crystal is relaxed with density functional theory in VASP, a plane-wave PAW code, using vdW-DF2, a nonlocal van der Waals functional, with spin. DFT starts from a learned potential's guess (PET-MAD or PET-OMat) where that lies near the starting structure, and from the starting structure too where the guess goes far. A few collinear magnetic orders are tried wherever a moment survives, and the relaxation keeps the starting symmetry unless such an order lowers it. All this is at 0 K, for perfectly ordered crystals, without zero-point energy, spin–orbit coupling or a Hubbard U. VASP gives the energies, forces and stresses, and our own optimiser moves the atoms and the cell, with the stress corrected for the finite cutoff.", "caveats": ["This functional's exchange is a GGA's, which makes a magnetic insulator's gap far too narrow, or closes it. In our test rev-vdW-DF2 gave NiCl₂ 1.0 eV, where HSE06 gave 4.2."]}, "notes": ["This functional's exchange is a GGA's, which makes a magnetic insulator's gap far too narrow, or closes it. In our test rev-vdW-DF2 gave NiCl₂ 1.0 eV, where HSE06 gave 4.2."], "values": {"volume_Å3_per_atom": 13.9, "density_g_per_cm3": 8.4, "formation_energy_eV_per_atom": -0.361, "band_gap_eV": 0.0, "magnetic_order": "antiferromagnetic", "net_spin_moment_μB_per_formula_unit": 0.0, "largest_atomic_spin_moment_μB": 0.87}, "structure": {"cell": {"a": 6.059}, "sites": [["Ru", "8c", 0.25, 0.25, 0.25], ["V", "4a", 0, 0, 0], ["Si", "4b", 0.5, 0.5, 0.5]], "relaxed_in": "vdW-DF2", "starting_structure": "a calculated one from the Materials Project", "before_relaxation": {"space_group": "Fm-3m", "cell": {"a": 5.907}, "sites": [["Ru", "8c", 0.25, 0.25, 0.25], ["V", "4a", 0, 0, 0], ["Si", "4b", 0.5, 0.5, 0.5]]}}, "notes_on_the_results": {"notes": ["Relaxed Ru₂VSi: space group Fm-3m, 4 atoms in the primitive cell, 13.90 Å³ per atom, 8.40 g/cm³", "Neighbours: Ru has 4 V at 2.62 Å, 4 Si at 2.62 Å and 6 Ru at 3.03 Å. V has 8 Ru at 2.62 Å and 6 Si at 3.03 Å. Si has 8 Ru at 2.62 Å and 6 V at 3.03 Å.", "Formation energy: −0.361 eV per atom, from hcp Ru (space group P6_3/mmc), bcc V (space group Im-3m) and Si (space group Fd-3m).", "Magnetism: undecided, since the lowest states are too close to rank with confidence. One has a net moment of 1.0 μB per formula unit, and the results here are for another, which is antiferromagnetic, with no net moment. Spins are opposed in 2/3 of the V–V pairs at 4.28 Å and in none at 6.06 Å. The spins form alternating (100) layers, 3.0 Å apart. The moments within atomic spheres, whose radii are about 0.4 of each atom's shortest bond and so grow with it, are V ±0.87 μB.", "This is the lowest state found from six collinear starts. On the structure relaxed from parallel spins, rougher runs with fewer k-points give the states these energies in meV per V, by the share of V–V pairs that are opposed: this order (2/3 at 4.29 Å and none at 6.06 Å), −4.0; parallel, 0; 7/12 at 4.29 Å and half at 6.06 Å, +8.7; 2/3 at 4.29 Å and 1/3 at 6.06 Å, +12.0. With each relaxed and with the full k-points, this state lies 3.2 meV per V below parallel spins. The list leaves out further states, from +14.7 up.", "Band gap (vdW-DF2): none, so it is a metal. The density of states at the Fermi level, averaged over about 0.1 eV, is 0.67 per eV per atom."]}, "run_times": {"this_calculation": ["The learned potential PET-OMat, first guess at the structure, which DFT may not use (4 atoms): 7 s on 4 vCPUs (Intel Xeon).", "VASP, vdW-DF2 single point, 8 runs: from 20 s (4 atoms, 432 k-points, light settings) to 4.1 min (8 atoms, 1,000 k-points, spin-polarised) on 16 vCPUs, summing to 10 min.", "VASP, vdW-DF2 single point, 2 runs (16 atoms, 128 k-points, spin-polarised, light settings): 3.4 to 4.2 min each on 32 vCPUs (Intel Xeon).", "The learned potential PET-OMat, finite-difference Hessian to precondition DFT's relaxation, 3 runs: from 10 s to 14 s (both of those: 4 atoms) on 4 vCPUs (Intel Xeon), summing to 36 s.", "VASP, vdW-DF2 relaxation, 3 runs (spin-polarised): from 1.8 min (4 atoms, 7×7×7 k-mesh, 3 steps) to 10 min (8 atoms, 1,000 k-points, 4 steps) on 16 vCPUs (Intel Xeon), summing to 15 min.", "VASP, vdW-DF2 single point with band energies (8 atoms, 1,000 k-points, bands at 100 k-points, spin-polarised): 5.2 min on 16 vCPUs (Intel Xeon).", "Together these used 12 vCPU-hours."]}}